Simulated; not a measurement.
{"series": "Responses to fields and strains: ZrO2 with 2 X on cation sites and 2 anion vacancies, in a cell of 32 formula units, as a (001) film at +2% strain", "what_changes": "the element X", "about": "These values are gathered from the members' own records, and the series may have further members that aren't given here. A pair of members is compared in the methods that have both. The methods disagree on it if two put it in opposite orders, each by more than any stated margin, and it's otherwise too close to tell if one is within that margin. Signs are counted likewise. A percentage is null where the mean size is within the margin. Agreement between methods doesn't show that they're right.", "quantities": [{"quantity": "the polar phase's static permittivity normal to the film", "methods_and_checks": ["DFT, for one domain at 0 K, from structures that the learned potential PET-MAD proposed. Each functional has its own relaxations. Against measurements, the static permittivity of stress-free cells in r²SCAN+rVV10 had errors of −31 to +145% (8 values) in HfO2 and its alloys and −11 to +27% (6 values) in ZrO2 and its alloys."], "members": [{"member": "Sr", "r²SCAN+rVV10": 30.9, "r²SCAN": 32.4, "PBEsol": 31.8, "LDA": 29.2}, {"member": "Mg", "note": "In r²SCAN the polar cell lies 26% of the way from the pure phase to the tetragonal phase, so its piezoelectric constants can be far from an undistorted one's. The polar phase's ions don't respond linearly to fields of ±1 MV/cm in r²SCAN+rVV10, so its linear values may hold only for much smaller ones.", "r²SCAN+rVV10": 38.8, "r²SCAN": 48.3, "PBEsol": 35.6}, {"member": "Ca", "note": "In every method the polar cell lies 41 to 44% of the way from the pure phase to the tetragonal phase, so its piezoelectric constants can be far from an undistorted one's. The polar phase's ions don't respond linearly to fields of ±1 MV/cm in r²SCAN+rVV10, so its linear values may hold only for much smaller ones.", "r²SCAN+rVV10": 84.0, "r²SCAN": 89.1, "PBEsol": 56.8}, {"member": "Ba", "r²SCAN+rVV10": 32.9, "r²SCAN": 45.1, "PBEsol": 37.4, "LDA": 30.3}], "agreement": {"margin": 0.6, "all methods": {"on_each_member's_sign": {"agree": 4, "disagree": 0}, "on_each_pair's_order": {"agree": 5, "disagree": 1}}, "r²SCAN against r²SCAN+rVV10": {"on_each_member's_sign": {"agree": 4, "disagree": 0}, "on_each_pair's_order": {"agree": 6, "disagree": 0}, "mean_difference": 7.07, "mean_absolute_difference_as_percent_of_the_mean_size": 15.2, "mean_absolute_difference_in_changes_between_members_as_percent_of_their_mean_size": 22.1}, "PBEsol against r²SCAN+rVV10": {"on_each_member's_sign": {"agree": 4, "disagree": 0}, "on_each_pair's_order": {"agree": 5, "disagree": 1}, "mean_difference": -6.25, "mean_absolute_difference_as_percent_of_the_mean_size": 19.2, "mean_absolute_difference_in_changes_between_members_as_percent_of_their_mean_size": 60.0}, "LDA against r²SCAN+rVV10": {"on_each_member's_sign": {"agree": 2, "disagree": 0}, "on_each_pair's_order": {"agree": 1, "disagree": 0}, "mean_difference": -2.15, "mean_absolute_difference_as_percent_of_the_mean_size": 6.7, "mean_absolute_difference_in_changes_between_members_as_percent_of_their_mean_size": 45.0}}}, {"quantity": "the polar phase's e33, in C/m²", "methods_and_checks": ["DFT, for one domain at 0 K, from structures that the learned potential PET-MAD proposed. Each functional has its own relaxations. Signs are for an axis along the polarisation, as counted from the fluorite structure. This quantity wasn't checked against measurements in HfO2 or ZrO2."], "members": [{"member": "Sr", "r²SCAN": -2.0, "PBEsol": -2.0, "LDA": -2.14}, {"member": "Mg", "note": "In r²SCAN the polar cell lies 26% of the way from the pure phase to the tetragonal phase, so its piezoelectric constants can be far from an undistorted one's. The polar phase's ions don't respond linearly to fields of ±1 MV/cm in r²SCAN+rVV10, so its linear values may hold only for much smaller ones.", "r²SCAN": -1.95, "PBEsol": -1.63}, {"member": "Ca", "note": "In every method the polar cell lies 41 to 44% of the way from the pure phase to the tetragonal phase, so its piezoelectric constants can be far from an undistorted one's. The polar phase's ions don't respond linearly to fields of ±1 MV/cm in r²SCAN+rVV10, so its linear values may hold only for much smaller ones.", "r²SCAN": -2.5, "PBEsol": -1.38}, {"member": "Ba", "r²SCAN": -2.88, "PBEsol": -2.82, "LDA": -2.44}]}, {"quantity": "the polar phase's d33 with its plane clamped, in pm/V", "methods_and_checks": ["DFT, for one domain at 0 K, from structures that the learned potential PET-MAD proposed. Each functional has its own relaxations. Signs are for an axis along the polarisation, as counted from the fluorite structure. This quantity wasn't checked against measurements in HfO2 or ZrO2."], "members": [{"member": "Sr", "r²SCAN": -6.6, "PBEsol": -6.69, "LDA": -6.87}, {"member": "Mg", "note": "In r²SCAN the polar cell lies 26% of the way from the pure phase to the tetragonal phase, so its piezoelectric constants can be far from an undistorted one's. The polar phase's ions don't respond linearly to fields of ±1 MV/cm in r²SCAN+rVV10, so its linear values may hold only for much smaller ones.", "r²SCAN": -7.08, "PBEsol": -4.99}, {"member": "Ca", "note": "In every method the polar cell lies 41 to 44% of the way from the pure phase to the tetragonal phase, so its piezoelectric constants can be far from an undistorted one's. The polar phase's ions don't respond linearly to fields of ±1 MV/cm in r²SCAN+rVV10, so its linear values may hold only for much smaller ones.", "r²SCAN": -8.52, "PBEsol": -4.37}, {"member": "Ba", "r²SCAN": -11.73, "PBEsol": -11.39, "LDA": -8.5}]}, {"quantity": "the monoclinic phase's static permittivity normal to the film, with its long axis (when stress-free) in the film's plane and its twofold axis in the film's plane", "methods_and_checks": ["DFT, for one domain at 0 K, from structures that the learned potential PET-MAD proposed. Each functional has its own relaxations. Against measurements, the static permittivity of stress-free cells in r²SCAN+rVV10 had errors of −31 to +145% (8 values) in HfO2 and its alloys and −11 to +27% (6 values) in ZrO2 and its alloys."], "members": [{"member": "Sr", "note": "In r²SCAN+rVV10 the monoclinic cell lies 25% of the way from the pure phase to the tetragonal phase, so its permittivity can be far from an undistorted one's.", "r²SCAN+rVV10": 23.3, "r²SCAN": 23.7, "PBEsol": 23.9, "LDA": 22.4}, {"member": "Mg", "r²SCAN+rVV10": 20.5, "r²SCAN": 20.9, "PBEsol": 21.5}, {"member": "Ca", "r²SCAN+rVV10": 21.2, "r²SCAN": 21.7, "PBEsol": 22.2}, {"member": "Ba", "r²SCAN+rVV10": 22.0, "r²SCAN": 22.6, "PBEsol": 23.2, "LDA": 21.8}], "agreement": {"margin": 0.2, "all methods": {"on_each_member's_sign": {"agree": 4, "disagree": 0}, "on_each_pair's_order": {"agree": 6, "disagree": 0}}, "r²SCAN against r²SCAN+rVV10": {"on_each_member's_sign": {"agree": 4, "disagree": 0}, "on_each_pair's_order": {"agree": 6, "disagree": 0}, "mean_difference": 0.475, "mean_absolute_difference_as_percent_of_the_mean_size": 2.2, "mean_absolute_difference_in_changes_between_members_as_percent_of_their_mean_size": 7.6}, "PBEsol against r²SCAN+rVV10": {"on_each_member's_sign": {"agree": 4, "disagree": 0}, "on_each_pair's_order": {"agree": 6, "disagree": 0}, "mean_difference": 0.95, "mean_absolute_difference_as_percent_of_the_mean_size": 4.4, "mean_absolute_difference_in_changes_between_members_as_percent_of_their_mean_size": 19.6}, "LDA against r²SCAN+rVV10": {"on_each_member's_sign": {"agree": 2, "disagree": 0}, "on_each_pair's_order": {"agree": 1, "disagree": 0}, "mean_difference": -0.55, "mean_absolute_difference_as_percent_of_the_mean_size": 2.4, "mean_absolute_difference_in_changes_between_members_as_percent_of_their_mean_size": 53.8}}}, {"quantity": "the tetragonal phase's static permittivity normal to the film, with its fourfold axis in the film's plane", "methods_and_checks": ["DFT, for one domain at 0 K, from structures that the learned potential PET-MAD proposed. Each functional has its own relaxations. Against measurements, the static permittivity of stress-free cells in r²SCAN+rVV10 had errors of −31 to +145% (8 values) in HfO2 and its alloys and −11 to +27% (6 values) in ZrO2 and its alloys."], "members": [{"member": "Mg", "note": "In r²SCAN+rVV10 the tetragonal cell has distorted with the cell's own period, and only 58% of the Hf and Zr that could have eight bonds keep them. That can halve its permittivity. In r²SCAN+rVV10 the tetragonal cell would deform if it were wholly free, so its permittivity is only that of a held cell. The other methods weren't tested for that. The tetragonal phase's ions don't respond linearly to fields of ±1 MV/cm in r²SCAN+rVV10, so its linear values may hold only for much smaller ones.", "r²SCAN+rVV10": 55.1}, {"member": "Ca", "note": "In every method the tetragonal cell has distorted with the cell's own period, and only 31 to 36% of the Hf and Zr that could have eight bonds keep them. That can halve its permittivity.", "r²SCAN": 35.5, "PBEsol": 34.8}]}]}